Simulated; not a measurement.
{"formula": "HfV2Pd9", "space_group": "I4/mmm", "property": "Bader charges", "method": {"name": "r²SCAN, with Bader's analysis of the density", "program": "our DFT code", "known_error": "In our tests on over 100 crystals, our DFT code's and VASP's mean charges of an element differed by 0.01 e in the median, and by about 0.3 e at most, in perchlorates, where our DFT code's match a calculation with all the electrons."}, "notes": ["Sites are numbered by element in the order of the structure's list, and are given only where an element's atoms differ by 0.05 e or more.", "A Bader charge is not an oxidation state: in a salt it's usually smaller, and in an alloy it also counts how the atoms share the space.", "Our own script averages the atoms' charges, and gives any maximum of the density on a bond between two like atoms of a non-metal or metalloid to those atoms.", "Electrons between the atoms, as in an electride, count as an atom's unless the density has a maximum there.", "The values leave out spin–orbit coupling.", "The remaining notes are on the crystal's structure and ground state.", "r²SCAN can give a metal moments that are too large, or that the real one lacks, and can choose the wrong order."], "structure": {"cell": {"a": 3.931, "c": 23.356}, "sites": [["Hf", "2a", 0, 0, 0], ["V", "4e", 0, 0, 0.332], ["Pd", "2b", 0, 0, 0.5], ["Pd", "4d", 0, 0.5, 0.25], ["Pd", "4e", 0, 0, 0.1689], ["Pd", "8g", 0, 0.5, 0.0864]], "relaxed_in": "r²SCAN", "starting_structure": "a calculated one, made by putting other elements into a structure from the Materials Project or the Crystallography Open Database and relaxing it with the learned potential PET-OMat"}, "values": {"mean_charges_e": {"Hf": 1.85, "V": 1.28, "Pd": -0.49}, "charges_of_unlike_sites_e": {"Pd1": -0.59, "Pd2": -0.44, "Pd3": -0.41, "Pd4": -0.53}, "mean_basin_volumes_Å3": {"Hf": 12.3, "V": 10.3, "Pd": 16.4}}, "ground_state": {"method": "r²SCAN", "program": "our DFT code", "energy_above_hull_meV_per_atom": 24, "magnetic_order": "antiferromagnetic"}, "run_times": {"this_property": ["Our DFT code, r²SCAN single point with Bader charges (24 atoms, 315 k-points, spin-polarised): 2.1 min on 16 vCPUs (Intel Xeon)."]}}